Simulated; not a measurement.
{"formula": "LaTi4N6", "space_group": "Cmcm", "property": "orbital make-up of the electronic states", "method": {"name": "r²SCAN, with Löwdin's projections of the states", "program": "our DFT code", "known_error": "In our tests on 61 crystals, our DFT code and VASP agreed within 0.05 eV on a centre and 1 point on a share nine times in ten, but another choice of orbitals often changes a share by 10 to 60% of itself, and typically moves a centre by 0.1 eV, or by 0.3 for an early metal's d and 0.7 for a metal's p."}, "notes": ["Our DFT code projects the states on free atoms' orbitals, made orthogonal by Löwdin's method, and our own script averages over energy, so counts and shares are approximate.", "A shell's centre is the mean energy of the middle 80% of its filled states, over all its element's atoms, and its marks are the means around their 10% and 90% points. Its count includes its share of the bonds, so a formally empty shell has one too.", "What a shell has below the lowest energy that is counted, as in the 2s bands of N, O and F, is left out, so its count can be short.", "Energies are from the Fermi level, and states are counted down to −12 eV. A shell may have gaps between its marks, so its centre is a mean and needn't be a level. Weight in a distant band can pull a mark far out, and the centre too.", "Densities of states are of both spins, and are converged to about 5%, except beside narrow peaks and in dips. Those at the Fermi level are averaged over about 0.1 eV, so beside a steep edge they take in its tail.", "The rest of the states lies in shells that aren't named, such as most elements' outer s, or in no orbital, as between the atoms. Most metals' empty p shells aren't projected on, so their neighbours' counts and shares take in part of that weight.", "The d shell of La is wide enough to take in part of the neighbours' states, so its weight in the filled states and at the Fermi level can be too high.", "The f shell of La is empty in the free atom, so its count is mixed in from other states, and its weight in the filled states and at the Fermi level depends much on the projection."], "structure": {"cell": {"a": 3.066, "b": 10.045, "c": 15.678}, "sites": [["La", "4c", 0, 0.1533, 0.25], ["Ti", "8f", 0, 0.1046, 0.6305], ["Ti", "8f", 0, 0.3702, 0.5468], ["N", "4a", 0, 0, 0], ["N", "4c", 0, 0.846, 0.25], ["N", "8f", 0, 0.2679, 0.0833], ["N", "8f", 0, 0.4676, 0.6493]], "relaxed_in": "r²SCAN", "starting_structure": "a calculated one from the Alexandria database"}, "values": {"filled_shells": {"La 5d": {"electrons_per_atom": 1.4, "centre_eV": -4.1, "lower_mark_eV": -5.8, "upper_mark_eV": -2.1}, "La 4f": {"electrons_per_atom": 0.3, "centre_eV": -3.11, "lower_mark_eV": -5.0, "upper_mark_eV": -1.5}, "Ti 3d": {"electrons_per_atom": 2.2, "centre_eV": -4.24, "lower_mark_eV": -6.0, "upper_mark_eV": -1.7}, "N 2p": {"electrons_per_atom": 4.1, "centre_eV": -4.16, "lower_mark_eV": -6.0, "upper_mark_eV": -2.3}}, "states_at_the_fermi_level_per_eV_per_atom": 0.22, "mean_states_per_eV_per_atom_in_ranges_from_the_fermi_level": {"−1.5 to 0 eV": 0.066, "−0.3 to 0 eV": 0.11, "0 to 0.3 eV": 0.31, "0 to 1.5 eV": 0.55}, "shares_at_the_fermi_level_percent": {"Ti 3d": 76, "N 2p": 15, "La 5d": 3, "La 4f": 3, "the rest": 3}, "states_at_the_fermi_level_per_eV_per_atom_of_its_element": {"La 5d": 0.083, "La 4f": 0.065, "Ti 3d": 0.45, "N 2p": 0.06}}, "ground_state": {"method": "r²SCAN", "program": "our DFT code", "energy_above_hull_meV_per_atom": 7, "magnetic_order": "none"}, "notes_on_the_results": {"notes": ["Within 1.5 eV of the Fermi level the density of states, per eV and atom and averaged over about 0.1 eV, is highest (0.93) at +1.40 eV. Within 1.5 eV of the Fermi level it is lowest (0.024) at −1.30 eV."]}, "run_times": {"this_property": ["Our DFT code, r²SCAN single point with density of states (22 atoms, 432 k-points, 2,420-point k-mesh for the density of states): 75 s on 16 vCPUs (AMD EPYC)."]}}